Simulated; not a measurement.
{"fragment": "AlClF2", "formula": "AlClF2", "face": "RuAl(110)", "about": "Part of a network of reactions for the thermal atomic layer deposition of RuAl on itself. The slab was cut from the crystal at rev-vdW-DF2's lattice (a = 2.993 Å), and is 6.3 Å thick, with its lowest 50% of atoms held and Al and Ru outermost. In rev-vdW-DF2 its surface energy is 42% above that of the lowest face that was tried, (100), at chemical potentials midway between those of the film's equilibria with its two neighbouring solids. In rev-vdW-DF2's tests of this slab with Cl, CO and an adatom, a finer k-mesh than the energies' moved an energy of adsorption by up to 0.007 eV (0.4%), a wider cell (where the site was the same) by 0.01 eV (0.6%), and more held layers by 0.05 eV (2.7%), where the percentages are of those energies' mean size. The clean slab has no moment in rev-vdW-DF2, but r²SCAN+rVV10 has a magnetic state that is 1 meV an atom lower, which isn't used.", "method": "Plane-wave PAW DFT. rev-vdW-DF2 made the structures and vibrations, from starts that learned potentials proposed, and r²SCAN+rVV10, optB88-vdW and RPBE are single points on those structures. optB88-vdW is close kin to rev-vdW-DF2, so their agreement shows little, and RPBE has no dispersion, so it binds large fragments too weakly. A star marks what is adsorbed. Each fragment is alone in its cell on a clean face, where a film that grows is crowded and rough. Energies are electronic, with no zero-point energy unless they say so. The slab is Al32Ru32, with its lowest 32 atoms held, in a cell of 1.01 nm² by 22.5 Å, with a dipole correction. Its k-mesh is 2×2 shifted for structures and 3×3 for energies, which are extrapolated from a Gaussian smearing of 0.2 eV. Each energy had a search for lower electronic states. rev-vdW-DF2's also tested for a magnet, and the other methods have spin only where it found one. Free molecules and solids were relaxed in rev-vdW-DF2 too, in cells and meshes of their own, and each method has one cutoff for them and the slab. Atoms count as bonded within 1.22 times the sum of their covalent radii plus 0.1 Å, and hollows of different stacking aren't told apart. Wavenumbers are with the slab held still, so by the reduced mass the stretch of a bond to one of its atoms is too low, by up to about half where that atom is much the lighter.", "search": "The learned potential PET-MAD relaxed 112 starts, which were made by docking it at random sites. It then tried 64 changes to the lowest. Another learned potential relaxed 144 more starts. DFT relaxed 5 of the proposed structures.", "known_errors": ["Against 9 binding energies of H, O and small molecules on Ru, Rh and Ir, derived from measurements, the mean absolute error was 0.33 eV (29% of the mean size) in rev-vdW-DF2, 0.49 (43%) in r²SCAN+rVV10, 0.33 (29%) in optB88-vdW and 0.29 (25%) in RPBE. In rev-vdW-DF2, all of them were too strong. RPBE's error is mostly that of NH₃ and two alkanes, which it binds too weakly or not at all. In rev-vdW-DF2, 7 differences between them of over 0.2 eV (0.61 on average) were 25% off, and 100% had the right sign. So rev-vdW-DF2 missed our pass mark (0.2 eV and 25%, with differences under 50% off and 85% right in sign). Trends between faces are barely tested. No measured case had a halogen, a precursor or a large ligand, or was on Mo or a compound.", "In all 26 whole reactions that were checked against tabulated enthalpies (of metal halides, carbonyls and RuO₄), all four methods put the way from the gaseous precursor to the film too far uphill, by a mean 1.6 to 1.9 eV a molecule (47% to 57% of the mean size). Their spread doesn't show this error, and how it's shared among the steps is unknown.", "A random 75 early fragments were searched again, about three times as hard and from another seed. In rev-vdW-DF2 that found a state over 0.1 eV lower (3% of a mean formation energy) in 6 of them, by at most 0.8 eV. The larger ones among them had had about 50 to 65 starts on PET-MAD, where later ones have 112."], "first_starts_that_became_something_else_on_PET-MAD": {"AlF2* + Cl*": 26}, "adsorption_energy_eV": {"reaction": "AlClF2(g) → AlClF2*", "rev-vdW-DF2": -2.02, "r²SCAN+rVV10": -2.27, "optB88-vdW": -2.03, "RPBE": -1.17, "range": "1.10 eV, 59% of their mean size (0.25 eV without RPBE)", "signs": "agree"}, "formation_energy_eV": {"reaction": "Al(solid) + HCl(g) + 2 HF(g) → AlClF2* + 1.5 H2(g)", "rev-vdW-DF2": -5.51, "r²SCAN+rVV10": -5.85, "optB88-vdW": -5.84, "RPBE": -4.48, "range": "1.37 eV, 25% of their mean size (0.34 eV without RPBE)", "signs": "agree"}, "desorption": {"about": "Whole, by detailed balance with an ideal gas, assuming that every collision sticks with no barrier, on 15 sites a nm². It may react sooner. The adsorbate's atoms vibrate harmonically on a rigid slab, with imaginary modes and those under 50 cm⁻¹ raised to that, which understates the entropy of what is loosely bound.", "°C": [200, 300, 400], "rev-vdW-DF2_zero_point_change_on_adsorbing_eV": 0.01, "free_energy_of_adsorption_at_10_Pa_eV": {"rev-vdW-DF2": [-0.73, -0.48, -0.23], "r²SCAN+rVV10": [-0.98, -0.73, -0.47], "optB88-vdW": [-0.74, -0.49, -0.24], "RPBE": [0.12, 0.37, 0.63]}, "log10_rate_constant_per_s": {"rev-vdW-DF2": [-3.9, -0.3, 2.1], "r²SCAN+rVV10": [-6.5, -2.5, 0.3], "optB88-vdW": [-4.0, -0.4, 2.1], "RPBE": [5.2, 7.2, 8.5], "range": [11.7, 9.7, 8.2], "range_without_RPBE": [2.6, 2.2, 1.8]}}, "in_rev-vdW-DF2": {"bonded": "Al to 1 Al and 2 Ru; Cl to 1 Ru; F to 1 Al", "bonds_to_the_slab_Å": {"Al1–Ru(s)": [2.53, 2.84], "Al1–Al(s)": [2.77], "Cl2–Ru(s)": [2.52], "F4–Al(s)": [1.95]}, "own_bonds_Å": {"Al1–Cl2": 2.25, "Al1–F3": 1.66, "Al1–F4": 1.81}, "bader_charge_e": -0.22, "bader_charges_e": {"Al1": 2.29, "Cl2": -0.69, "F3": -0.87, "F4": -0.94}, "work_function_eV": {"clean": 4.91, "with_it": 5.68}, "d_band_centre_of_the_bonded_atoms_when_clean_eV": -0.83, "largest_move_of_a_slab_atom_Å": 0.13, "wavenumbers_cm-1": "35 67 83 110 171 182 187 217 316 357 502 801", "structure_Å": "Al1 0.00 0.00 2.15; Cl2 -0.84 -2.04 2.58; F3 0.89 0.45 3.48; F4 -1.58 0.88 2.07; Al(s) -1.72 0.78 0.13; Ru(s) 0.93 0.80 -0.06; Ru(s) -0.87 -1.74 0.08"}, "doubts": ["Some of these results are doubtful; see the notes after them."], "notes_on_the_results": {"doubts": ["In DFT 1 of its 5 starts didn't stay whole, and the lowest of those became AlF2* + Cl*, so this minimum may be a high and short-lived one, whose energy is no guide to how strongly the face binds it."]}, "run_times": ["a search for a fragment's poses with the learned potential PET-MAD (68 atoms): 467 s on 16 vCPUs (Intel Xeon).", "relaxations with a learned potential, and not DFT (68 atoms): 19 s on one shared H100.", "rev-vdW-DF2 relaxation of a slab, 6 runs (64 to 68 atoms): 22 to 225 s each on 16 vCPUs (AMD EPYC, Intel Xeon).", "rev-vdW-DF2 single point on a slab, with a search for lower electronic states, 3 runs (64 to 68 atoms): 40 to 566 s each on 16 vCPUs (Intel Xeon).", "r²SCAN+rVV10 single point on a slab, with a search for lower electronic states, 2 runs (64 to 68 atoms): 60 to 389 s each on 16 vCPUs (AMD EPYC, Intel Xeon).", "optB88-vdW single point on a slab, with a search for lower electronic states, 2 runs (64 to 68 atoms): 61 to 67 s each on 16 vCPUs (Intel Xeon).", "RPBE single point on a slab, with a search for lower electronic states, 2 runs (64 to 68 atoms): 22 to 29 s each on 16 vCPUs (AMD EPYC, Intel Xeon).", "rev-vdW-DF2 force constants of an adsorbate by finite differences in the DFT code (68 atoms): 215 s on 16 vCPUs (AMD EPYC)."]}